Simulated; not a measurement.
{"formula": "RbNaCdSe2", "space_group": "P3m1", "property": "effective masses", "method": {"name": "r²SCAN+rVV10 without spin–orbit coupling or phonons, as the bare bands' conductivity masses, averaged over each edge's carriers at 300 K", "program": "The DFT code and BoltzTraP2 26.3.1", "known_error": "In our tests against HSE06 with spin–orbit coupling, r²SCAN's mean masses were 8% off for the electrons of 12 semiconductors and 13% off for the holes of nine, which were mostly too light."}, "notes": ["A carrier's mass is the harmonic mean over directions.", "The distance to the next band is the least at one k-point, among the states within 0.1 eV of the edge.", "Spin–orbit coupling splits a degenerate valence top, and can make the holes' density-of-states mass lighter.", "The remaining notes are on the crystal's structure and ground state.", "The gap in r²SCAN+rVV10 is typically 20 to 30% too narrow, by our tests."], "structure": {"cell": {"a": 4.588, "c": 8.047}, "sites": [["Rb", "1a", 0, 0, 0], ["Na", "1b", "1/3", "2/3", 0.3537], ["Cd", "1c", "2/3", "1/3", 0.5979], ["Se", "1b", "1/3", "2/3", 0.7147], ["Se", "1c", "2/3", "1/3", 0.2703]], "relaxed_in": "r²SCAN+rVV10", "starting_structure": "a calculated one, made by putting other elements into a structure from the Materials Project or the Crystallography Open Database and relaxing it with the learned potential PET-OMat"}, "values": {"electron_mass_mₑ": 0.19, "electron_masses_by_direction_mₑ": {"in the ab plane": 0.17, "along c": 0.29}, "electron_density_of_states_mass_mₑ": 0.19, "effective_density_of_conduction_states_at_300_K_per_cm3": 2.1e+18, "conduction_bottom_at": "Γ", "distance_to_the_next_conduction_band_eV": 2.94, "hole_mass_mₑ": 2.2, "hole_masses_by_direction_mₑ": {"in the ab plane": 1.7, "along c": 5.6}, "hole_density_of_states_mass_mₑ": 4.2, "effective_density_of_valence_states_at_300_K_per_cm3": 2.1e+20, "valence_top_at": "Γ", "distance_to_the_next_valence_band_eV": 0.0}, "ground_state": {"method": "r²SCAN+rVV10", "program": "dft", "energy_above_hull_meV_per_atom": 36, "magnetic_order": "none"}, "notes_on_the_results": {"notes": ["Two bands meet at the valence top, to within 5 meV.", "The remaining notes are on the crystal's structure and ground state.", "The crystal lies 36 meV per atom above another structure of this formula, one from our own calculations in space group C2/m."]}, "run_times": {"this_property": ["r²SCAN+rVV10 single point with band energies, 4 runs (5 atoms, 75 k-points): from 10 s (bands at 64 k-points) to 17 s (bands at 107 k-points) on 4 vCPUs (Intel Xeon), summing to 57 s.", "r²SCAN+rVV10 single point with band energies, 2 runs (5 atoms, 75 k-points, bands at 320 k-points): 6 to 14 s each on 16 vCPUs (Intel Xeon).", "BoltzTraP2, band interpolation and Boltzmann transport (5 atoms, 4 bands, 358 irreducible k-points): 18 s on 4 vCPUs (AMD EPYC).", "Together these used 10 vCPU-minutes."]}}